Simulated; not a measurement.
{"formula": "TlCuAsO4", "space_group": "C2/c", "property": "lattice thermal conductivity", "of": {"temperature_K": 600}, "method": {"name": "the phonons' Boltzmann equation with three-phonon, four-phonon and isotope scattering but none by spins, and wave-like tunnelling between branches, on forces from r²SCAN", "program": "The DFT code, phono3py 4.13 and FourPhonon 1.3, with our own scripts for the force constants", "known_error": "In our test of r²SCAN near 300 K on 7 crystals with such strongly damped phonons, it was typically a factor of 1.4 from the measured value, and mostly too low. None of those was a metal or a magnet, or held hydrogen."}, "notes": ["The crystal is taken as perfectly ordered, and any mixing of its elements on one kind of site, as in a solid solution, would usually lower the conductivity, and greatly if their masses differ widely.", "The conductivity is a mean over directions, for the perfect lattice as it is at 0 K, whether or not that survives to this temperature.", "The force constants were fitted to the forces in 70 randomly displaced supercells, with Born charges found by perturbation theory with PBEsol+U, on the crystal as relaxed in that, with a U of 7 eV on Cu.", "The forces are those of the antiferromagnetic state that was calculated, at 0 K. Heat that the spins carry is left out, and so is their scattering of phonons. That scattering would lower the lattice's part, above all where the spins are disordered. In our test at 300 K, MnF₂, MnO and MnTe, and NiO and Fe₂O₃ with a U, came out at 0.7 to 1.4 times their measured conductivities, but Cr₂O₃ at 3.4 times.", "The strongest bonds set the cubic forces' share, which says little of a loosely held atom.", "The carriers' medians are weighted by the heat that each mode carries, and that of the free path needn't be the product of the other two. These medians follow whichever modes still carry the heat, so more scattering can raise them.", "Branches are counted from the lowest at each wavevector.", "The phonons' mesh has 210 wavevectors, and a listed mode's share of the heat is that of all its equivalent wavevectors together. The modes nearest Γ also stand for the longer waves that the mesh misses, so their shares, and those of the lowest frequencies, depend on the mesh. The four-phonon rates are sampled at random, so the lifetime and share of a mode that is scattered mostly that way can be far off.", "Tunnelling between branches is in the conductivity, and is left out of the shares of the heat and of the medians.", "The heat capacity and the diffusivity too are the vibrations' alone.", "Wavevectors q are in the reciprocal axes of the conventional cell.", "The vibrations are calculated without spin–orbit coupling, which can shift them with such heavy atoms.", "The remaining notes are on the crystal's structure and ground state.", "r²SCAN can choose the wrong magnetic order, or give one to a crystal that really has none."], "caution": "Some of these results are doubtful; see the notes after them.", "structure": {"cell": {"a": 6.904, "b": 7.112, "c": 18.327, "beta": 93.1}, "sites": [["Tl", "8f", -0.0004, 0.2029, 0.0624], ["Cu", "8f", 0.249, 0.0768, 0.7496], ["As", "8f", 0.0227, 0.3266, 0.8543], ["O", "8f", 0.1087, 0.1271, 0.6592], ["O", "8f", 0.1088, 0.473, 0.1602], ["O", "8f", 0.131, 0.3323, 0.9374], ["O", "8f", 0.1949, 0.3266, 0.7881]], "relaxed_in": "r²SCAN", "starting_structure": "a calculated one from the Materials Project"}, "values": {"conductivity_W_per_m_K": 0.71, "conductivity_by_axis_W_per_m_K": {"a": 0.69, "b": 0.92, "c": 0.5}, "principal_conductivities_W_per_m_K": [0.47, 0.73, 0.92], "isotopically_pure_conductivity_W_per_m_K": 0.71, "conductivity_in_100_nm_grains_W_per_m_K": 0.68, "conductivity_by_axis_within_one_100_nm_grain_W_per_m_K": {"a": 0.65, "b": 0.9, "c": 0.49}, "frequency_below_which_heat_is_carried_in_100_nm_grains_cm-1": {"50%": 61, "90%": 398}, "percent_of_heat_by_the_lowest_three_branches_in_100_nm_grains": 35, "lattice_thermal_diffusivity_mm2_per_s": 0.3, "isochoric_heat_capacity_MJ_per_m3_K": 2.38, "heat_carriers": {"median_free_path_nm": 1.3, "median_speed_km_per_s": 1.4, "median_lifetime_ps": 1.4, "percent_of_heat_capacity_that_carries_half_the_heat": 3.4}, "frequency_below_which_heat_is_carried_cm-1": {"50%": 49, "90%": 387}, "percent_of_heat_by_frequency_cm-1": {"0 to 100": 61, "100 to 200": 16, "200 to 300": 9, "300 to 400": 5, "400 to 500": 3, "500 to 600": 3, "over 600": 3}, "percent_of_heat_by_branch": {"1": 16, "2": 14, "3": 8, "4": 3, "5": 3, "6": 2, "7 to 84": 54}, "modes_that_carry_the_most_heat": [{"branch": 1, "at": "q = (1/7, 0, 0)", "equivalent_wavevectors": 2, "frequency_cm-1": 10, "speed_km_per_s": 1.9, "lifetime_ps": 25, "percent_of_heat": 3.5}, {"branch": 3, "at": "q = (1/7, 0, 0)", "equivalent_wavevectors": 2, "frequency_cm-1": 17, "speed_km_per_s": 2.5, "lifetime_ps": 11, "percent_of_heat": 2.7}, {"branch": 2, "at": "q = (0, 1/5, 0)", "equivalent_wavevectors": 2, "frequency_cm-1": 18, "speed_km_per_s": 1.7, "lifetime_ps": 14, "percent_of_heat": 2.5}, {"branch": 2, "at": "q = (0, 1/5, 1/3)", "equivalent_wavevectors": 4, "frequency_cm-1": 21, "speed_km_per_s": 1.8, "lifetime_ps": 8.3, "percent_of_heat": 2.3}, {"branch": 1, "at": "q = (1/7, 0, −1/3)", "equivalent_wavevectors": 2, "frequency_cm-1": 12, "speed_km_per_s": 2.0, "lifetime_ps": 15, "percent_of_heat": 2.2}, {"branch": 2, "at": "q = (1/7, 0, 0)", "equivalent_wavevectors": 2, "frequency_cm-1": 13, "speed_km_per_s": 1.6, "lifetime_ps": 19, "percent_of_heat": 2.0}, {"branch": 1, "at": "q = (0, 1/5, 1/3)", "equivalent_wavevectors": 4, "frequency_cm-1": 15, "speed_km_per_s": 1.8, "lifetime_ps": 6.2, "percent_of_heat": 1.8}, {"branch": 1, "at": "q = (1/7, 1/5, −1/3)", "equivalent_wavevectors": 4, "frequency_cm-1": 16, "speed_km_per_s": 1.6, "lifetime_ps": 8.1, "percent_of_heat": 1.5}], "heat_capacity_weighted_anharmonic_linewidth_percent_of_frequency": 7.2, "that_linewidth_without_four_phonon_scattering_percent": 4.2, "cubic_forces_at_classical_thermal_displacements_percent_of_harmonic": 25, "four_phonon_percent_of_heat_carrying_phonons_scattering": 30, "tunnelling_percent_of_conductivity": 47}, "ground_state": {"method": "r²SCAN", "program": "dft", "energy_above_hull_meV_per_atom": 0, "magnetic_order": "antiferromagnetic"}, "notes_on_the_results": {"notes": ["The direction of the lowest principal value lies 20° from c.", "The conductivity would be 30% higher without four-phonon scattering, and 1% lower in the relaxation-time approximation.", "Our own correction for the longest sound waves, which phono3py's mesh samples poorly, gives 6% of the conductivity.", "The grains' walls are taken to scatter every phonon. The conductivity in grains includes 0.34 W/(m K) of tunnelling, which was calculated again with the walls' scattering added to the modes' widths. The values by axis within one grain include tunnelling.", "Tunnelling isn't calculated again for the mean values without four-phonon scattering and with one isotope of each element, but is held at 0.34 W/(m K).", "By the fitted force constants, the lowest optical mode at Γ is 22 cm⁻¹, moving the atoms mostly along b, with 28% of its kinetic energy on Tl, 26% on As, 24% on Cu and 23% on O; and the lowest mode of the waves that double the cell, at q = (0, 0, 1/2), is 8 cm⁻¹, with 44% of its kinetic energy on Tl, 21% on As, 18% on O and 18% on Cu. Under 40 cm⁻¹ the fit can be off by tens of cm⁻¹, and can hide a weak instability. A mode can be low because its atoms are heavy, so these shares needn't show which atom is held most loosely.", "At 600 K its phonons are strongly damped. Heat then also shifts their frequencies, which is left out, and can change the value by a third or more.", "In its harmonic spectrum, by frozen waves, a mode at Γ or on the zone's boundary is too soft, beside the calculation's noise, to be sure of its frequency or that it's real.", "The remaining notes are on the crystal's structure and ground state.", "Without a U, the gap in r²SCAN of a compound with moments on an open d shell can be several times too narrow."]}, "run_times": {"this_property": ["Drawing of randomly displaced supercells: 2 s on 4 vCPUs (AMD EPYC).", "r²SCAN single point, 74 runs (spin-polarised): from 21 s (84 atoms, 6 k-points) to 9.1 min (140 atoms, 12 k-points) on 16 vCPUs, summing to 87 min.", "PBEsol+U single point, 2 runs (28 atoms, 24 k-points, spin-polarised): 66 to 70 s each on 4 vCPUs (Intel Xeon).", "PBEsol+U search for the lowest filling of the orbitals (28 atoms, 9 k-points, spin-polarised, light settings): 76 s on 4 vCPUs (Intel Xeon).", "PBEsol+U relaxation, 2 runs (28 atoms, spin-polarised): 40 s (24 k-points, 9 steps) and 41 s (100 k-points, 2 steps) on 16 vCPUs (AMD EPYC).", "PBEsol+U single point with band energies, 3 runs (28 atoms, 100 k-points, spin-polarised): from 42 s (bands at 46 k-points) to 1.8 min (bands at 47 k-points) on 16 vCPUs, summing to 3.7 min.", "PBEsol+U DFPT permittivity and Born charges with their ground state (28 atoms, 32 k-points, further k-points of its own for the field's response, spin-polarised): 3.0 min on 16 vCPUs (Intel Xeon).", "phono3py and FourPhonon, phonon Boltzmann transport with three-phonon scattering and randomly sampled four-phonon processes, after a fit of force constants to given forces (28 atoms, 210 three-phonon q-points): 10 min on 16 vCPUs (AMD EPYC).", "Together these used 28 vCPU-hours."]}}